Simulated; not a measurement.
{"formula": "Nb9O21(PO4)", "space_group": "I-4", "property": "Raman spectrum", "method": {"name": "harmonic modes at Γ, from force constants, Born charges and Raman tensors by perturbation theory in r²SCAN, with Placzek's formula for a powder's areas at 532 nm and 300 K, off resonance", "program": "The DFT code, with our own scripts for the modes, their symmetries and their areas", "known_error": "In our tests on 40 insulators, half of 110 measured Raman lines were met within 1.4%, and nine in ten within 7%; none of those crystals had an imaginary mode at Γ."}, "notes": ["Strongest means of largest area. Widths aren't calculated, and a narrow line may stand taller.", "A mode whose frequency is imaginary or zero has no Raman strength.", "Only a few kinds of bond are examined in naming a mode's motion, so it may also stretch others.", "A negative frequency is an imaginary one.", "Stability away from Γ wasn't calculated.", "The remaining notes are on the crystal's structure and ground state.", "The gap in r²SCAN is typically 20 to 30% too narrow, by our tests."], "caution": "Some of these results are doubtful; see the notes after them.", "values": {"lines_allowed_by_symmetry": 76, "strongest_line_cm-1": null, "strongest_line_percent_of_area": null, "strongest_line_efficiency_1e-9_per_cm_per_sr": null, "total_efficiency_1e-9_per_cm_per_sr": null, "lines": [{"frequency_cm-1": -150, "symmetry": "B", "area_percent_of_strongest": null, "kinetic_energy_and_motion": "Nb 76%, O 24%; stretches Nb–O"}, {"frequency_cm-1": 71, "symmetry": "A", "area_percent_of_strongest": null, "kinetic_energy_and_motion": "Nb 84%, O 16%"}, {"frequency_cm-1": 76, "symmetry": "E", "area_percent_of_strongest": null, "kinetic_energy_and_motion": "Nb 86%"}, {"frequency_cm-1": 87, "symmetry": "B", "area_percent_of_strongest": null, "kinetic_energy_and_motion": "O 50%, Nb 49%"}, {"frequency_cm-1": 88, "symmetry": "E", "area_percent_of_strongest": null, "kinetic_energy_and_motion": "Nb 76%, O 21%"}, {"frequency_cm-1": 95, "symmetry": "B", "area_percent_of_strongest": null, "kinetic_energy_and_motion": "Nb 79%, O 16%"}, {"frequency_cm-1": 102, "symmetry": "A", "area_percent_of_strongest": null, "kinetic_energy_and_motion": "O 84%, Nb 16%"}, {"frequency_cm-1": 117, "symmetry": "A", "area_percent_of_strongest": null, "kinetic_energy_and_motion": "Nb 72%, O 28%"}, {"frequency_cm-1": 122, "symmetry": "E", "area_percent_of_strongest": null, "kinetic_energy_and_motion": "Nb 62%, O 38%"}, {"frequency_cm-1": 128, "symmetry": "E", "area_percent_of_strongest": null, "kinetic_energy_and_motion": "O 51%, Nb 49%"}, {"frequency_cm-1": 129, "symmetry": "A", "area_percent_of_strongest": null, "kinetic_energy_and_motion": "Nb 83%, O 17%"}, {"frequency_cm-1": 147, "symmetry": "B", "area_percent_of_strongest": null, "kinetic_energy_and_motion": "O 47%, Nb 43%"}, {"frequency_cm-1": 148, "symmetry": "B", "area_percent_of_strongest": null, "kinetic_energy_and_motion": "Nb 44%, O 44%"}, {"frequency_cm-1": 156, "symmetry": "A", "area_percent_of_strongest": null, "kinetic_energy_and_motion": "Nb 51%, O 49%"}, {"frequency_cm-1": 161, "symmetry": "E", "area_percent_of_strongest": null, "kinetic_energy_and_motion": "O 84%, Nb 16%"}, {"frequency_cm-1": 179, "symmetry": "A", "area_percent_of_strongest": null, "kinetic_energy_and_motion": "O 88%"}, {"frequency_cm-1": 179, "symmetry": "B", "area_percent_of_strongest": null, "kinetic_energy_and_motion": "Nb 68%, O 32%"}, {"frequency_cm-1": 187, "symmetry": "B", "area_percent_of_strongest": null, "kinetic_energy_and_motion": "O 72%, Nb 27%"}, {"frequency_cm-1": 187, "symmetry": "E", "area_percent_of_strongest": null, "kinetic_energy_and_motion": "O 70%, Nb 27%"}, {"frequency_cm-1": 209, "symmetry": "E", "area_percent_of_strongest": null, "kinetic_energy_and_motion": "O 63%, Nb 31%"}, {"frequency_cm-1": 214, "symmetry": "E", "area_percent_of_strongest": null, "kinetic_energy_and_motion": "O 84%"}, {"frequency_cm-1": 223, "symmetry": "A", "area_percent_of_strongest": null, "kinetic_energy_and_motion": "O 51%, Nb 49%"}, {"frequency_cm-1": 227, "symmetry": "A", "area_percent_of_strongest": null, "kinetic_energy_and_motion": "O 81%, Nb 19%"}, {"frequency_cm-1": 232, "symmetry": "B", "area_percent_of_strongest": null, "kinetic_energy_and_motion": "O 77%, Nb 22%"}, {"frequency_cm-1": 240, "symmetry": "E", "area_percent_of_strongest": null, "kinetic_energy_and_motion": "O 75%, Nb 25%"}, {"frequency_cm-1": 243, "symmetry": "B", "area_percent_of_strongest": null, "kinetic_energy_and_motion": "O 86%"}, {"frequency_cm-1": 244, "symmetry": "A", "area_percent_of_strongest": null, "kinetic_energy_and_motion": "O 89%"}, {"frequency_cm-1": 246, "symmetry": "B", "area_percent_of_strongest": null, "kinetic_energy_and_motion": "O 93%"}, {"frequency_cm-1": 254, "symmetry": "E", "area_percent_of_strongest": null, "kinetic_energy_and_motion": "O 95%"}, {"frequency_cm-1": 264, "symmetry": "B", "area_percent_of_strongest": null, "kinetic_energy_and_motion": "O 73%, Nb 27%"}, {"frequency_cm-1": 269, "symmetry": "E", "area_percent_of_strongest": null, "kinetic_energy_and_motion": "O 89%"}, {"frequency_cm-1": 272, "symmetry": "A", "area_percent_of_strongest": null, "kinetic_energy_and_motion": "O 91%"}, {"frequency_cm-1": 273, "symmetry": "E", "area_percent_of_strongest": null, "kinetic_energy_and_motion": "O 80%, Nb 18%"}, {"frequency_cm-1": 274, "symmetry": "A", "area_percent_of_strongest": null, "kinetic_energy_and_motion": "O 87%"}, {"frequency_cm-1": 275, "symmetry": "B", "area_percent_of_strongest": null, "kinetic_energy_and_motion": "O 81%, Nb 19%"}, {"frequency_cm-1": 282, "symmetry": "B", "area_percent_of_strongest": null, "kinetic_energy_and_motion": "Nb 52%, O 48%"}, {"frequency_cm-1": 284, "symmetry": "A", "area_percent_of_strongest": null, "kinetic_energy_and_motion": "Nb 54%, O 46%"}, {"frequency_cm-1": 287, "symmetry": "E", "area_percent_of_strongest": null, "kinetic_energy_and_motion": "O 56%, Nb 43%"}, {"frequency_cm-1": 296, "symmetry": "A", "area_percent_of_strongest": null, "kinetic_energy_and_motion": "O 79%, Nb 21%"}, {"frequency_cm-1": 300, "symmetry": "E", "area_percent_of_strongest": null, "kinetic_energy_and_motion": "O 73%, Nb 26%"}, {"frequency_cm-1": 320, "symmetry": "A", "area_percent_of_strongest": null, "kinetic_energy_and_motion": "O 96%"}, {"frequency_cm-1": 322, "symmetry": "E", "area_percent_of_strongest": null, "kinetic_energy_and_motion": "O 50%, Nb 49%"}, {"frequency_cm-1": 337, "symmetry": "E", "area_percent_of_strongest": null, "kinetic_energy_and_motion": "O 96%"}, {"frequency_cm-1": 357, "symmetry": "A", "area_percent_of_strongest": null, "kinetic_energy_and_motion": "O 85%"}, {"frequency_cm-1": 365, "symmetry": "E", "area_percent_of_strongest": null, "kinetic_energy_and_motion": "O 87%"}, {"frequency_cm-1": 369, "symmetry": "B", "area_percent_of_strongest": null, "kinetic_energy_and_motion": "O 83%, Nb 17%"}, {"frequency_cm-1": 378, "symmetry": "B", "area_percent_of_strongest": null, "kinetic_energy_and_motion": "O 95%"}, {"frequency_cm-1": 406, "symmetry": "B", "area_percent_of_strongest": null, "kinetic_energy_and_motion": "O 62%, Nb 38%"}, {"frequency_cm-1": 442, "symmetry": "A", "area_percent_of_strongest": null, "kinetic_energy_and_motion": "O 82%, Nb 18%"}, {"frequency_cm-1": 442, "symmetry": "B", "area_percent_of_strongest": null, "kinetic_energy_and_motion": "O 96%; bends PO₄ groups"}, {"frequency_cm-1": 443, "symmetry": "E", "area_percent_of_strongest": null, "kinetic_energy_and_motion": "O 94%; stretches Nb–O"}, {"frequency_cm-1": 452, "symmetry": "B", "area_percent_of_strongest": null, "kinetic_energy_and_motion": "O 99%; stretches Nb–O"}, {"frequency_cm-1": 459, "symmetry": "B", "area_percent_of_strongest": null, "kinetic_energy_and_motion": "O 93%; stretches Nb–O"}, {"frequency_cm-1": 461, "symmetry": "A", "area_percent_of_strongest": null, "kinetic_energy_and_motion": "O 84%, Nb 16%; stretches Nb–O"}, {"frequency_cm-1": 464, "symmetry": "E", "area_percent_of_strongest": null, "kinetic_energy_and_motion": "O 87%; stretches Nb–O"}, {"frequency_cm-1": 475, "symmetry": "E", "area_percent_of_strongest": null, "kinetic_energy_and_motion": "O 65%, Nb 33%"}, {"frequency_cm-1": 477, "symmetry": "A", "area_percent_of_strongest": null, "kinetic_energy_and_motion": "O 89%"}, {"frequency_cm-1": 487, "symmetry": "B", "area_percent_of_strongest": null, "kinetic_energy_and_motion": "O 92%; stretches Nb–O"}, {"frequency_cm-1": 497, "symmetry": "A", "area_percent_of_strongest": null, "kinetic_energy_and_motion": "O 82%, Nb 18%; stretches Nb–O"}, {"frequency_cm-1": 584, "symmetry": "B", "area_percent_of_strongest": null, "kinetic_energy_and_motion": "O 77%, P 20%; bends PO₄ groups"}, {"frequency_cm-1": 589, "symmetry": "E", "area_percent_of_strongest": null, "kinetic_energy_and_motion": "O 71%, P 24%; bends PO₄ groups"}, {"frequency_cm-1": 602, "symmetry": "A", "area_percent_of_strongest": null, "kinetic_energy_and_motion": "O 98%; stretches Nb–O"}, {"frequency_cm-1": 603, "symmetry": "B", "area_percent_of_strongest": null, "kinetic_energy_and_motion": "O 97%; stretches Nb–O"}, {"frequency_cm-1": 610, "symmetry": "E", "area_percent_of_strongest": null, "kinetic_energy_and_motion": "O 98%; stretches Nb–O"}, {"frequency_cm-1": 659, "symmetry": "E", "area_percent_of_strongest": null, "kinetic_energy_and_motion": "O 85%; stretches Nb–O"}, {"frequency_cm-1": 663, "symmetry": "A", "area_percent_of_strongest": null, "kinetic_energy_and_motion": "O 90%; stretches Nb–O"}, {"frequency_cm-1": 682, "symmetry": "B", "area_percent_of_strongest": null, "kinetic_energy_and_motion": "O 81%, Nb 16%; stretches Nb–O"}, {"frequency_cm-1": 775, "symmetry": "E", "area_percent_of_strongest": null, "kinetic_energy_and_motion": "O 92%; stretches Nb–O"}, {"frequency_cm-1": 799, "symmetry": "B", "area_percent_of_strongest": null, "kinetic_energy_and_motion": "O 88%; stretches Nb–O"}, {"frequency_cm-1": 927, "symmetry": "A", "area_percent_of_strongest": null, "kinetic_energy_and_motion": "O 94%; stretches Nb–O"}, {"frequency_cm-1": 944, "symmetry": "E", "area_percent_of_strongest": null, "kinetic_energy_and_motion": "O 84%; stretches Nb–O"}, {"frequency_cm-1": 950, "symmetry": "B", "area_percent_of_strongest": null, "kinetic_energy_and_motion": "O 83%; stretches Nb–O"}, {"frequency_cm-1": 1004, "symmetry": "A", "area_percent_of_strongest": null, "kinetic_energy_and_motion": "O 93%; stretches Nb–O"}, {"frequency_cm-1": 1024, "symmetry": "A", "area_percent_of_strongest": null, "kinetic_energy_and_motion": "O 99%; stretches P–O symmetrically"}, {"frequency_cm-1": 1040, "symmetry": "B", "area_percent_of_strongest": null, "kinetic_energy_and_motion": "O 79%, P 16%; stretches Nb–O"}, {"frequency_cm-1": 1082, "symmetry": "E", "area_percent_of_strongest": null, "kinetic_energy_and_motion": "O 69%, P 28%; stretches P–O antisymmetrically"}], "optical_modes_by_where_symmetry_allows_them": {"Raman": "24A", "Raman and infrared": "26B + 26E"}, "mean_electronic_permittivity": 4.98}, "structure": {"cell": {"a": 15.671, "c": 3.823}, "sites": [["Nb", "2a", 0, 0, 0], ["Nb", "8g", 0.1093, 0.2181, -0.0068], ["Nb", "8g", 0.1131, 0.6709, -0.0036], ["P", "2c", 0, 0.5, 0.25], ["O", "2b", 0, 0, 0.5], ["O", "8g", 0.0106, 0.7198, -0.0097], ["O", "8g", 0.0508, 0.4352, 0.469], ["O", "8g", 0.053, 0.116, -0.0023], ["O", "8g", 0.1128, 0.252, 0.4912], ["O", "8g", 0.1554, 0.3553, -0.0095], ["O", "8g", 0.1753, 0.7799, 0.0175]], "relaxed_in": "r²SCAN", "starting_structure": "a measured one from the Crystallography Open Database"}, "ground_state": {"method": "r²SCAN", "program": "dft", "energy_above_hull_meV_per_atom": 0, "magnetic_order": "none"}, "notes_on_the_results": {"notes": ["By the unsettled areas, the line of largest area above 50 cm⁻¹, at 663 cm⁻¹ and of symmetry A, has an efficiency of 1120 × 10⁻⁹ per cm and steradian, and 23% of the area of all the transverse lines above 50 cm⁻¹. Together, they have 4861 × 10⁻⁹ per cm and steradian.", "No strongest line or area counts as a value, since the structure is unstable as calculated.", "In the vibration at 663 cm⁻¹, with the largest move of an atom taken as 0.1 Å, the first-order changes of length include −0.10 to +0.10 Å for Nb–O (1.78 to 2.12 Å long, and changing most at 1.97).", "For the three strongest lines by the unsettled areas, the sites with at least 15% of the kinetic energy are: O7 (58%) and O2 (27%) in the A line at 663 cm⁻¹; Nb2 (31%), Nb3 (27%) and O1 (15%) in the E line at 122 cm⁻¹; O5 (45%) and O6 (23%) in the A line at 274 cm⁻¹. An element's sites are numbered in the structure's order.", "With a least direct gap of only 2.87 eV in r²SCAN, the Raman strengths are rough, and in our test a gap of 1.2 eV gave ZnO the wrong strongest line. They grow fast as a gap narrows, so any error in the gap shows in them, and a laser of 2.33 eV that is near the real gap, or above it, gives other strengths, by resonance.", "An imaginary frequency means that in r²SCAN the crystal would distort along that vibration. Moving the atoms along the vibration at 150i cm⁻¹ would lower the space group to C2.", "Polar modes are given at their transverse frequencies, with only the Raman area that is scattered within about 15 cm⁻¹ of those. Their longitudinal and oblique waves scatter at other frequencies, up to 1111 cm⁻¹, and are left out of the lines, the total and the shares."]}, "run_times": {"this_property": ["r²SCAN DFPT Γ-point phonons, permittivity and Born charges with their ground state (35 atoms, 40 k-points, further k-points of its own for the field's response): 3.6 min on 16 vCPUs (AMD EPYC).", "r²SCAN DFPT Raman tensors and χ⁽²⁾ with their ground state (35 atoms, 24 k-points, 81-point k-mesh for the density and further k-points of its own for the field's response): 7.7 min on 16 vCPUs (Intel Xeon).", "Together these used 3.0 vCPU-hours."]}}